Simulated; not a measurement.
{"formula": "CaAl4Se7", "space_group": "Pmn2_1", "property": "Bader charges", "method": {"name": "r²SCAN+rVV10, with Bader's analysis of the density", "program": "our DFT code", "known_error": "In our tests on over 100 crystals, our DFT code's and VASP's mean charges of an element differed by 0.01 e in the median, and by about 0.3 e at most, in perchlorates, where our DFT code's match a calculation with all the electrons."}, "notes": ["Sites are numbered by element in the order of the structure's list, and are given only where an element's atoms differ by 0.05 e or more.", "A Bader charge is not an oxidation state: in a salt it's usually smaller, and in an alloy it also counts how the atoms share the space.", "Our own script averages the atoms' charges, and gives any maximum of the density on a bond between two like atoms of a non-metal or metalloid to those atoms.", "The remaining notes are on the crystal's structure and ground state.", "The gap in r²SCAN+rVV10 is typically 20 to 30% too narrow, by our tests."], "values": {"mean_charges_e": {"Ca": 1.56, "Al": 2.22, "Se": -1.49}, "charges_of_unlike_sites_e": {"Se1": -1.46, "Se2": -1.48, "Se3": -1.48, "Se4": -1.54}, "mean_basin_volumes_Å3": {"Ca": 17.0, "Al": 6.2, "Se": 39.2}}, "structure": {"cell": {"a": 15.661, "b": 6.493, "c": 6.316}, "sites": [["Ca", "2a", 0, 0.077, 0], ["Al", "4b", 0.1207, 0.65, 0.2212], ["Al", "4b", 0.2493, 0.8356, 0.7324], ["Se", "2a", 0, 0.8183, 0.3696], ["Se", "4b", 0.1148, 0.7178, 0.8514], ["Se", "4b", 0.1159, 0.2997, 0.3249], ["Se", "4b", 0.2519, 0.8071, 0.3462]], "relaxed_in": "r²SCAN+rVV10", "starting_structure": "a calculated one from the Alexandria database"}, "ground_state": {"method": "r²SCAN+rVV10", "program": "our DFT code", "energy_above_hull_meV_per_atom": 60, "magnetic_order": "none"}, "run_times": {"this_property": ["Our DFT code, r²SCAN+rVV10 single point with Bader charges (24 atoms, 60 k-points): 42 s on 16 vCPUs (AMD EPYC)."]}}